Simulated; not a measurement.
{"formula": "Zr2Co2Pt", "space_group": "P4/mbm", "property": "optical response and colour of a metal", "method": {"name": "r²SCAN", "program": "dft", "known_error": "In our tests on 21 metals, its reflectance near 633 nm missed the measured one by 4 percentage points in the median, but by 19 to 28 in copper, TiN and AuAl₂, and in an earlier test by 38 in VN."}, "notes": ["The spectrum is that of independent particles, without local fields or spin–orbit coupling. The free electrons' damping isn't calculated, but taken as 0.1 eV. The transitions between bands are smeared by 0.1 eV, and their lifetimes, which would smooth peaks and dips, are left out.", "A reflectance is a flat surface's at normal incidence, and the colour is that of its mirror reflection in daylight. They and ε are means over polarisations. The film is free-standing and has that mean ε, and the sunlight is AM1.5G. The sphere is far smaller than the wavelength, and a value for a range is a mean over photon energy.", "These are the figures of the magnetic order that is given, and can change much with that order. The plasma energy and colour can be far off if the moments are false.", "The lowest plasmon is taken as the first energy at which ε₁ rises through zero with an ε₂ under 2, or under 5 if that zero is sharp. The strongest peak of energy loss can lie far higher. Over 8 eV ε₁ often grazes zero, so the plasmon can be many eV wide, and another zero could have counted. Its energy hasn't been tested against measurement.", "The remaining notes are on the crystal's structure and ground state.", "r²SCAN puts the magnetic metals Cr, Fe and Co too low in energy beside many of their compounds, so one that has been made can seem unstable, most of all where that element is among its competing phases.", "r²SCAN can give a metal moments that are too large, or that the real one lacks, and can choose the wrong order."], "structure": {"cell": {"a": 6.87, "c": 3.357}, "sites": [["Zr", "4g", 0.1818, 0.6818, 0], ["Co", "4h", 0.3807, 0.8807, 0.5], ["Pt", "2b", 0, 0, 0.5]], "relaxed_in": "r²SCAN", "starting_structure": "a calculated one from the Open Quantum Materials Database"}, "values": {"unscreened_plasma_energy_of_free_electrons_eV": 3.87, "least_unscreened_plasma_energy_over_polarisations_eV": 3.66, "polarisation_of_plasmon_and_onset": "along c", "lowest_plasmon_eV": 14.72, "interband_onset_eV": null, "reflectance_percent": {"450 nm": 54, "550 nm": 54, "633 nm": 56, "650 nm": 57}, "permittivity_at_633_nm": {"ε1": 0.07, "ε2": 24}, "interband_ε2": {"0.5 eV": 60, "0.75 eV": 44, "1 eV": 37, "1.25 eV": 31, "1.5 eV": 31, "2 eV": 23, "3 eV": 17, "5 eV": 9.9}, "colour_CIELAB": {"L*": 79, "a*": 2, "b*": 0, "C*": 2}, "sunlight_absorbed_by_an_opaque_piece_percent": 41, "daylight_through_a_10_nm_film_percent": 21, "width_of_hyperbolic_range_eV": 0.0, "absorption_of_a_small_sphere_in_water_um2_per_um3": {"400 to 700 nm": 12, "700 to 1350 nm": 4.5}, "mean_interband_ε2_from_800_to_2500_nm": 39}, "ground_state": {"method": "r²SCAN", "program": "dft", "energy_above_hull_meV_per_atom": 105, "magnetic_order": "ferromagnetic"}, "notes_on_the_results": {"notes": ["The free electrons' plasma energy is 3.87 eV (3.7 across c and 4.2 along c). The plasmon is given for light polarised along c, where the crystal conducts best. That polarisation's ε₁ first rises through zero at 0.75 eV, but with an ε₂ of 70 that is too damped to count as a plasmon. The lowest zero that is sharp, or has little loss, is the plasmon at 14.72 eV.", "For light polarised along c, the ε₂ of the transitions between bands is already over 1 at 0.3 eV, the lowest energy that is looked at, so no onset is given. A clear window, in which it stays under 1 just above the plasmon, is looked for only where the plasmon lies under 5 eV.", "At 633 nm, by axis, ε is 4.3 + 22i across c and −8.5 + 27i along c. Depending on the polarisation, it reflects 52% across c and 65% along c, a contrast of 12 points by the unrounded values.", "The absorption of a small sphere of it in water has no strong, clear peak between 0.5 and 5 eV, but rises to 53 μm² per μm³ by 5 eV. The sphere's plasmon needs ε₁ near −3.5 and a small ε₂.", "From 0.98 eV to 2.85 eV, ε₁ is negative for one polarisation and positive for another, and that is the widest of several such stretches. But to count as hyperbolic it has to be larger in size than ε₂ in both, and no such range is 0.05 eV wide. Within that stretch it comes nearest at 1.15 eV, where ε is 6.9 + 25i across c and −13 + 47i along c."]}, "run_times": {"this_property": ["r²SCAN single point with independent-particle optics (10 atoms, 500 k-points, 180 bands, k·p interpolation between the k-points, spin-polarised): 5.5 min on 4 vCPUs (Intel Xeon)."]}}